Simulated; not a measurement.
{"formula": "BaCaS2", "space_group": "R-3m", "property": "orbital make-up of the electronic states", "method": {"name": "r²SCAN+rVV10, with Löwdin's projections of the states", "program": "our DFT code", "known_error": "In our tests on 61 crystals, our DFT code and VASP agreed within 0.05 eV on a centre and 1 point on a share nine times in ten, but another choice of orbitals often changes a share by 10 to 60% of itself, and typically moves a centre by 0.1 eV, or by 0.3 for an early metal's d and 0.7 for a metal's p."}, "notes": ["Our DFT code projects the states on free atoms' orbitals, made orthogonal by Löwdin's method, and our own script averages over energy, so counts and shares are approximate.", "A shell's centre is the mean energy of the middle 80% of its filled states, over all its element's atoms, and its marks are the means around their 10% and 90% points. Its count includes its share of the bonds, so a formally empty shell has one too.", "Energies are from the valence-band top, and states are counted down to −17 eV. A shell may have gaps between its marks, so its centre is a mean and needn't be a level. Weight in a distant band can pull a mark far out, and the centre too.", "The shares of the highest filled and the lowest empty state are means over any states that are degenerate with them. Those within 0.3 eV can differ, since a flatter band nearby can outweigh that state.", "The rest of the states lies in shells that aren't named, such as most elements' outer s, or in no orbital, as between the atoms. Most metals' empty p shells aren't projected on, so their neighbours' counts and shares take in part of that weight.", "The empty d shells of Ba and Ca are projected on for the shares, and not for the counts.", "The d shells of Ba and Ca are wide enough to take in part of the neighbours' states, so their weight in the filled states can be too high.", "These states are calculated without spin–orbit coupling, which would split Ba 5p.", "The remaining notes are on the crystal's structure and ground state.", "The gap in r²SCAN+rVV10 is typically 20 to 30% too narrow, by our tests."], "values": {"filled_shells": {"Ba 5p": {"electrons_per_atom": 6.0, "centre_eV": -11.67, "lower_mark_eV": -12.4, "upper_mark_eV": -10.3}, "S 3p": {"electrons_per_atom": 5.4, "centre_eV": -1.11, "lower_mark_eV": -2.1, "upper_mark_eV": -0.5}}, "shares_within_0.3_eV_of_the_valence_band_top_percent": {"S 3p": 92, "Ba 5d": 3, "Ca 3d": 2, "the rest": 3}, "shares_within_0.3_eV_of_the_conduction_band_bottom_percent": {"Ba 5d": 64, "Ca 3d": 29, "S 3p": 3, "the rest": 3}, "shares_of_the_highest_filled_state_percent": {"S 3p": 97, "the rest": 3}, "shares_of_the_lowest_empty_state_percent": {"Ba 5d": 66, "Ca 3d": 30, "S 3p": 1, "the rest": 3}}, "structure": {"cell": {"a": 4.254, "c": 21.043}, "sites": [["Ba", "3a", 0, 0, 0], ["Ca", "3b", 0, 0, 0.5], ["S", "6c", 0, 0, 0.2408]], "relaxed_in": "r²SCAN+rVV10", "starting_structure": "a calculated one from the Alexandria database"}, "ground_state": {"method": "r²SCAN+rVV10", "program": "our DFT code", "energy_above_hull_meV_per_atom": 50, "magnetic_order": "none"}, "notes_on_the_results": {"notes": ["The highest energy at which Ba 5p holds most of the states is −11.41 eV, and the next band begins 0.15 eV above that."]}, "run_times": {"this_property": ["Our DFT code, r²SCAN+rVV10 single point with density of states, 2 runs (4 atoms, 7×7×7 k-mesh, 15×15×15 k-mesh for the density of states): 8 to 14 s each on 16 vCPUs (AMD EPYC).", "Of these, the runs added for the analysis of the shells (methods run: r²SCAN+rVV10) used 2.1 vCPU-minutes.", "Of these, the runs added for the analysis of the band edges (methods run: r²SCAN+rVV10) used 3.7 vCPU-minutes.", "A calculation may also rest on runs that weren't added for it."]}}